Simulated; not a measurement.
{"formula": "Cs4(O2)6Br", "space_group": "Im-3", "property": "relaxed structure and formation energy", "method": {"name": "r²SCAN", "program": "dft", "known_error": "On oxides and halides in our tests, it missed measured formation enthalpies by 0.07 eV per atom and volumes by 1% on average. Its competing phases and elements may have used any of our builds. Put on one zero, their energies agreed within 0.13 meV per atom in nine of ten, but about one magnetic run in fifty ended in another state."}, "notes": ["A learned potential took the relaxation's first steps, and DFT finished it. No distortion of lower symmetry was looked for, except any that an order of spins or orbitals brings, so the crystal may be unstable against one.", "The hull is built from a list of measured and predicted phases of these elements, in the same method. Most of those were relaxed by a learned potential and then loosely by DFT, which in a few left the potential's cell as it was.", "The formation energy is relative to bcc Cs, solid Br₂ and O₂ molecules.", "Our list of phases has no other structure of this formula, so none was compared.", "r²SCAN can choose the wrong magnetic order, or give one to a crystal that really has none."], "caution": "Some of these results are doubtful; see the notes after them.", "structure": {"cell": {"a": 9.184}, "sites": [["Cs", "8c", 0.25, 0.25, 0.25], ["Br", "2a", 0, 0, 0], ["O", "24g", 0, 0.1111, 0.4313]], "relaxed_in": "r²SCAN", "before_relaxation": {"source": "a calculated one from the Alexandria database", "space_group": "Im-3", "cell": {"a": 9.344}, "sites": [["Cs", "8c", 0.25, 0.25, 0.25], ["Br", "2a", 0, 0, 0], ["O", "24g", 0, 0.1109, 0.4312]]}}, "values": {"formation_energy_eV_per_atom": -0.718, "energy_above_hull_meV_per_atom": 45, "cohesive_energy_eV_per_atom": 2.96, "band_gap_eV": 0.61, "gap_is_direct": true, "least_direct_gap_eV": 0.61, "density_g_per_cm3": 3.44, "volume_Å3_per_atom": 22.78, "magnetic_order": "ferromagnetic", "kind_of_order_is_decided_in_this_method": false, "net_moment_μB_per_formula_unit": 3.0, "dimensions_of_bonding": 3, "is_polar": false, "nearest_neighbours_Å": {"O–O": 1.26, "Cs–O": 3.11, "Cs–Br": 3.98}, "neighbours": {"Cs": "6 O at 3.11 Å and 2 Br at 3.98 Å [CsO₆Br₂ cube; 6 more O at 3.93 Å]", "Br": "8 Cs at 3.98 Å", "O": "1 O at 1.26 Å and 2 Cs at 3.11 Å"}, "lowest_mixture_of_other_formulas": [{"formula": "Cs(O2)4", "space_group": "Immm", "share_of_atoms": 0.529, "formation_energy_eV_per_atom": -0.352, "structure_is_by_analogy": true}, {"formula": "CsO2", "space_group": "C2/c", "share_of_atoms": 0.353, "formation_energy_eV_per_atom": -0.957, "structure_is_from": "our own calculations"}, {"formula": "CsBr", "space_group": "Pm-3m", "share_of_atoms": 0.118, "formation_energy_eV_per_atom": -2.027, "structure_is_from": "the Materials Project"}], "energy_above_that_mixture_meV_per_atom": 45}, "notes_on_the_results": {"notes": ["The relaxed crystal is itself among the listed phases, one from Alexandria.", "The magnetic order is undecided, since the lowest states are too close to rank with confidence.", "The band gap is direct, at H. Both edges of the gap belong to the minority spin.", "Where a spin is spread over several atoms, as here, the gap in r²SCAN was typically about half of HSE06's in our tests."]}, "run_times": {"relaxation_and_ground_state": ["The learned potential PET-MAD, first guess at the structure, which DFT may not use (17 atoms): 12 s on 4 vCPUs (AMD EPYC).", "r²SCAN single point, 7 runs (17 atoms): from 8 s (3×3×3 k-mesh, spin-polarised) to 72 s (4×4×4 k-mesh, spin-polarised, light settings) on 4 vCPUs, summing to 2.9 min.", "r²SCAN single point, 8 runs (spin-polarised): from 10 s (34 atoms, 32 k-points, light settings) to 24 s (17 atoms, 4×4×4 k-mesh, light settings) on 16 vCPUs, summing to 2.0 min.", "r²SCAN relaxation (17 atoms, 4×4×4 k-mesh, spin-polarised, 5 steps): 13 s on 16 vCPUs (Intel Xeon).", "r²SCAN single point with band energies, 3 runs (17 atoms, 108 k-points, spin-polarised): from 10 s (bands at 55 k-points) to 16 s (bands at 38 k-points) on 16 vCPUs, summing to 40 s.", "Together these used 59 vCPU-minutes."]}}